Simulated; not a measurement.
{"material": "amorphous Ge₄₀In₁₄Se₄₆", "family": "selector and phase-change alloys", "design": {"base": "Se", "second": "Ge", "second_percent": 40, "third": "In", "third_percent": 14, "fourth": null, "fourth_percent": 0}, "nominal_atomic_percent": {"Ge": 40.0, "In": 14.0, "Se": 46.0}, "method": "One cell of this glass, which learned potentials quenched from the melt and DFT then relaxed. One cell's values scatter about the glass's. The melts were cooled under a load, which was chosen to bring six trial glasses near their measured densities. So fast a quench leaves more disorder than a real glass has, and the composition may really crystallise or unmix. VASP then calculated the cells in r²SCAN+rVV10 at one k-point, without spin. A cell counts as relaxed if no force is over 0.15 eV/Å. A learned potential proposes how the ions follow a strain or a field, and directions in which it slides are pinned. That can leave one cell's modulus a fifth too high. The moduli are Voigt's averages, an upper bound. Neighbours are counted within 0.4 Å of the sum of their covalent radii but not across four-membered rings, and their means are over the atoms. The mean bond length averages each kind of bond's median. The formation energy is from the elements' crystals and molecules, whose runs had their own cutoff and k-meshes, with no correction. The electrons' responses are plain r²SCAN's. The spectrum is of independent electrons on a finer mesh, with the empty bands raised by HSE06's shift. Tauc's line is fitted where α is 100,000 to 400,000 per cm. The index is at 1550 nm, from that spectrum alone. The index leaves out the defects' absorption, below the Tauc gap or under 0.25 eV in r²SCAN. A nearly gapless cell's index can be a fifth from the others'.", "check_against_measurements": {"summary": "Against measurements on chalcogenide films and glasses, this method's mean error, and its root-mean-square error in a change, were: density 3% low and 4% (32 cases, and 1 with no value); Young's modulus 14% low and 20% (32 cases); index 7% high and 11% (18 cases); dielectric constant κ 4% high and 24% (8 cases, and 2 with no value); Tauc gap 22% low and 29% (27 cases). Over amorphous materials of all sorts, they were 1% high and 2% for 50 bond lengths, and 1% high and 13% for 53 coordination numbers. Between like materials the Tauc gap did no better than predicting no change. There were too few cases to judge dielectric constant κ. No formation energy or thermal conductivity was compared.", "properties": {"density": {"bar": "met", "least_change_taken_as_resolved": "10%"}, "Young's modulus": {"bar": "missed, with an error in a change of 20%, against a bar of 13% and 44% for predicting no change", "least_change_taken_as_resolved": "22%"}, "refractive index": {"bar": "missed, with an error in a change of 11%, against a bar of 3.5% and 22% for predicting no change", "least_change_taken_as_resolved": "13%"}, "mean bond length": {"bar": "missed, with an error in a change of 2.7% among films, against a bar of 2% and 22% for predicting no change", "least_change_taken_as_resolved": "4%"}, "mean coordination number": {"bar": "missed, with an error in a change of 13% (15% among films), against a bar of 10% and 69% for predicting no change", "least_change_taken_as_resolved": "17%"}}, "failed": {"Tauc gap, between like materials": "an error in a change of 29%, against a bar of 9% and 24% for predicting no change"}}, "atoms_in_the_cell": {"Ge": 40, "In": 14, "Se": 46}, "density_g_per_cm3": 5.25, "youngs_modulus_gpa": 37.427, "mean_coordination": 3.3, "mean_bond_length_angstrom": 2.584, "formation_energy_ev_per_atom": -0.211, "bulk_modulus_gpa": 27.012, "shear_modulus_gpa": 14.746, "failures": [], "structure_from_the_learned_potential": {"cubic_cell_side_angstrom": 13.821, "positions_angstrom": {"Ge": [[9.72, 1.378, 7.929], [0.982, 4.329, 3.419], [1.311, 12.943, 7.825], [11.734, 9.189, 10.0], [8.229, 9.102, 12.354], [4.766, 6.003, 6.716], [12.032, 1.087, 9.085], [5.59, 2.453, 2.239], [7.946, 7.189, 7.933], [7.747, 4.897, 9.008], [0.46, 11.859, 12.348], [6.557, 2.826, 5.429], [6.858, 9.43, 8.443], [11.219, 11.525, 5.518], [3.341, 3.283, 3.565], [12.522, 13.376, 11.425], [1.108, 10.704, 10.267], [9.805, 10.857, 13.659], [9.918, 6.479, 4.689], [6.06, 1.005, 8.481], [9.456, 4.657, 10.8], [4.763, 12.816, 11.908], [6.608, 11.399, 6.758], [0.135, 6.387, 2.302], [4.452, 7.35, 11.577], [3.603, 5.913, 1.305], [4.277, 3.667, 5.898], [4.282, 6.36, 9.179], [0.577, 2.445, 12.449], [2.412, 13.414, 12.583], [8.339, 3.337, 7.142], [10.028, 7.943, 6.775], [10.301, 12.694, 1.771], [12.095, 7.449, 3.644], [7.922, 4.995, 12.871], [7.442, 0.815, 13.814], [5.644, 12.963, 0.544], [6.615, 7.145, 12.788], [1.152, 6.976, 6.922], [8.042, 12.931, 5.324]], "In": [[8.108, 8.292, 2.958], [3.132, 3.048, 10.538], [3.612, 12.752, 4.237], [10.985, 3.063, 0.403], [3.514, 9.617, 6.027], [10.938, 7.086, 0.024], [0.807, 2.841, 7.115], [0.05, 10.763, 2.589], [1.231, 8.115, 13.124], [8.603, 0.37, 11.495], [4.624, 10.003, 1.264], [11.231, 5.025, 8.778], [0.694, 0.671, 2.088], [3.731, 11.389, 9.875]], "Se": [[9.132, 1.065, 1.76], [2.018, 5.657, 8.897], [2.437, 1.575, 0.203], [3.516, 9.46, 12.377], [0.343, 8.405, 10.565], [2.236, 1.213, 4.31], [9.135, 5.535, 1.054], [2.266, 12.079, 1.974], [2.013, 7.918, 1.946], [9.799, 10.27, 7.257], [12.72, 0.851, 13.539], [13.272, 9.266, 4.692], [3.302, 2.291, 7.614], [5.624, 4.461, 10.039], [7.119, 10.421, 10.589], [1.728, 11.481, 5.695], [7.341, 11.142, 0.556], [4.817, 12.813, 7.645], [6.246, 0.531, 4.424], [10.252, 2.379, 11.146], [10.049, 0.332, 5.734], [4.348, 9.159, 8.473], [3.181, 7.124, 5.265], [6.446, 3.1, 13.662], [5.455, 10.697, 4.6], [9.223, 11.442, 3.763], [13.073, 2.843, 2.772], [13.2, 3.316, 9.339], [6.81, 6.891, 5.836], [10.948, 8.811, 1.978], [10.36, 4.419, 6.211], [10.314, 12.106, 11.588], [8.245, 13.527, 8.92], [1.335, 0.708, 10.664], [12.024, 7.471, 8.102], [5.736, 7.232, 1.211], [7.024, 4.012, 3.422], [12.451, 12.973, 3.087], [13.302, 5.949, 13.81], [13.347, 10.187, 0.014], [0.118, 4.945, 5.695], [13.325, 11.474, 8.658], [2.917, 5.825, 12.695], [5.402, 1.103, 10.871], [10.115, 7.617, 11.39], [13.346, 0.582, 6.785]]}}, "structure_relaxed_by_dft": {"cubic_cell_side_angstrom": 13.708, "positions_angstrom": {"Ge": [[9.526, 1.531, 7.73], [0.967, 4.349, 3.53], [1.259, 12.7, 7.745], [11.622, 9.09, 10.01], [8.152, 9.097, 12.265], [4.755, 5.809, 6.672], [11.603, 1.305, 9.203], [4.898, 2.981, 2.144], [7.791, 7.271, 7.959], [7.707, 4.967, 9.014], [0.344, 11.943, 12.451], [6.623, 2.384, 5.292], [6.625, 9.501, 8.279], [11.174, 11.694, 5.605], [3.144, 3.14, 3.94], [12.386, 12.851, 10.63], [1.15, 10.509, 10.346], [9.706, 10.776, 13.643], [9.771, 6.393, 4.674], [6.057, 1.055, 8.327], [9.472, 4.607, 10.708], [4.86, 12.432, 11.696], [6.827, 11.46, 6.499], [0.174, 6.404, 2.373], [4.495, 7.277, 11.496], [3.726, 5.81, 1.378], [4.432, 3.396, 6.06], [4.273, 6.32, 9.089], [0.359, 2.174, 12.367], [2.491, 13.219, 12.431], [8.096, 3.541, 6.999], [9.9, 7.934, 6.76], [10.395, 12.643, 1.788], [11.92, 7.388, 3.648], [8.057, 4.9, 12.805], [7.665, 0.936, 0.044], [5.727, 13.139, 0.573], [6.689, 7.042, 12.692], [1.205, 6.954, 6.926], [7.854, 13.245, 4.753]], "In": [[7.827, 8.764, 3.288], [3.125, 2.966, 10.658], [3.653, 12.754, 4.172], [11.362, 2.908, 0.409], [3.516, 9.455, 5.857], [10.887, 6.912, 0.093], [0.754, 2.676, 7.041], [0.15, 10.686, 2.669], [1.269, 8.112, 13.138], [8.438, 0.244, 11.319], [4.578, 9.805, 1.285], [11.19, 5.024, 8.698], [0.712, 0.689, 2.038], [3.561, 11.713, 9.364]], "Se": [[9.288, 1.24, 1.835], [2.015, 5.582, 8.875], [2.432, 1.61, 0.088], [3.524, 9.393, 12.253], [0.276, 8.225, 10.618], [1.944, 1.129, 4.499], [9.368, 5.032, 1.093], [2.315, 12.009, 1.918], [2.038, 7.961, 2.056], [9.728, 10.258, 7.227], [12.708, 0.307, 13.457], [13.059, 9.209, 4.701], [3.192, 2.198, 7.779], [5.578, 4.43, 9.988], [6.944, 10.335, 10.496], [1.695, 11.328, 5.569], [7.233, 11.155, 0.849], [4.885, 12.888, 7.122], [5.528, 0.521, 2.88], [10.211, 2.262, 11.171], [10.02, 0.493, 5.589], [4.126, 9.162, 8.368], [3.174, 6.918, 5.178], [6.593, 3.072, 13.292], [5.45, 10.551, 4.475], [9.38, 11.385, 3.774], [12.95, 2.859, 2.883], [13.1, 3.306, 9.298], [6.806, 6.679, 5.815], [10.695, 8.675, 1.959], [10.288, 4.411, 6.176], [10.114, 11.805, 11.349], [8.217, 13.407, 8.684], [1.323, 0.604, 10.519], [11.942, 7.441, 8.049], [5.887, 7.041, 1.268], [6.572, 4.084, 3.529], [12.435, 12.918, 3.203], [13.327, 5.9, 0.05], [13.174, 10.126, 0.123], [0.062, 4.904, 5.776], [13.142, 11.251, 8.696], [3.016, 5.773, 12.696], [5.466, 0.96, 10.769], [10.002, 7.539, 11.378], [13.139, 0.433, 6.877]]}}, "run_times": ["melt and quench on a learned NEP in LAMMPS, and an anneal on PET-MAD-S 1.6, 6 runs (100 atoms): 1,072 to 1,715 s each on 4 vCPUs (AMD EPYC).", "r²SCAN+rVV10 relaxation in VASP, 6 runs (100 atoms): 756 to 1,728 s each on 16 vCPUs (AMD EPYC, Intel Xeon).", "r²SCAN response to a field in VASP, 3 runs (100 atoms): 1,673 to 4,212 s each on 16 vCPUs (AMD EPYC, Intel Xeon).", "r²SCAN+rVV10 force constants in VASP, 3 runs (100 atoms): 398 to 840 s each on 16 vCPUs (AMD EPYC, Intel Xeon).", "r²SCAN+rVV10 elastic constants in VASP, 6 runs (100 atoms): 603 to 758 s each on 16 vCPUs (AMD EPYC, Intel Xeon).", "HSE06 levels in VASP, 4 runs (100 atoms): 113 to 204 s each on 16 vCPUs (AMD EPYC, Intel Xeon).", "r²SCAN optical spectrum in VASP, 4 runs (100 atoms): 321 to 629 s each on 16 vCPUs (AMD EPYC, Intel Xeon).", "r²SCAN response to a field in VASP, with no result: 117 s on 16 vCPUs (AMD EPYC)."]}